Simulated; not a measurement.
{"formula": "AuTeI", "space_group": "P2_1/c", "property": "relaxed structure and ground state", "method": {"name": "r²SCAN", "program": "VASP 6.6.1", "in_general": "The crystal is relaxed with density functional theory in VASP, a plane-wave PAW code, using r²SCAN, a meta-GGA functional, with spin. DFT starts from a learned potential's guess (PET-MAD or PET-OMat) where that lies near the starting structure, and from the starting structure too where the guess goes far. A few collinear magnetic orders are tried wherever a moment survives, and the relaxation keeps the starting symmetry unless such an order lowers it. All this is at 0 K, for perfectly ordered crystals, without zero-point energy, spin–orbit coupling, a Hubbard U or long-range dispersion forces. VASP gives the energies, forces and stresses, and our own optimiser moves the atoms and the cell, with the stress corrected for the finite cutoff.", "caveats": ["Spin–orbit coupling, which is left out, may narrow this gap. In our tests on 207 iodides, pooled over methods from PBE and r²SCAN to hybrids and G₀W₀, it took 0.2 eV off the gap in the median, and up to 0.5."]}, "values": {"volume_Å3_per_atom": 35.1, "density_g_per_cm3": 7.12, "formation_energy_eV_per_atom": -0.165, "cohesive_energy_eV_per_atom": 2.47, "band_gap_eV": 1.15, "least_direct_gap_eV": 1.18, "magnetic_order": "none"}, "structure": {"cell": {"a": 7.671, "b": 7.814, "c": 7.304, "beta": 105.84}, "sites": [["Au", "4e", 0.038, 0.1348, 0.2674], ["Te", "4e", 0.1596, 0.638, 0.9863], ["I", "4e", 0.3138, 0.0797, 0.1101]], "relaxed_in": "r²SCAN", "starting_structure": "a measured one from the Crystallography Open Database", "before_relaxation": {"space_group": "P2_1/c", "cell": {"a": 7.313, "b": 7.624, "c": 7.255, "beta": 106.26}, "sites": [["Au", "4e", 0.0346, 0.1395, 0.263], ["Te", "4e", 0.172, 0.6301, 0.991], ["I", "4e", 0.3242, 0.0857, 0.1108]]}}, "measured": ["Measured at an unlisted temperature: a = 7.313 Å, b = 7.624 Å, c = 7.255 Å and β = 106.26° (Fenner and Mootz, Journal of Solid State Chemistry, 1978; COD 1510182). The relaxed volume is 8.5% larger. In the measured cell, the relaxed fractional coordinates put every atom within 0.11 Å of its measured place."], "notes_on_the_results": {"notes": ["Relaxed AuTeI: space group P2_1/c, 12 atoms in the primitive cell, 35.10 Å³ per atom, 7.12 g/cm³", "Neighbours: Au has 3 Te (1 at 2.65, 1 at 2.68 and 1 at 2.71 Å) and 2 I at 2.70 and 3.58 Å [AuTe₃I square, angles 77 to 100°; 1 more I at 3.69 Å]. Te has 3 Au (1 at 2.65, 1 at 2.68 and 1 at 2.71 Å). I has 2 Au at 2.70 and 3.58 Å (79° apart). The shortest Au–Au distance is 3.95 Å.", "The strongest bonds, judged by their lengths, form layers, and the shortest contact between those is I–I at 3.85 Å.", "DFT ends in this structure both from the starting structure and from a learned potential's guess.", "Formation energy: −0.165 eV per atom, from fcc Au (space group Fm-3m), trigonal Te (space group P3_121) and solid I₂ (space group Cmce).", "Magnetism: no moments survive from a start with parallel spins.", "Band gap (r²SCAN): 1.15 eV, indirect, from a point near k = (0.1, 0.33, −0.24) to a point near k = (0.04, 0.4, 0.01). At their nearest, the two edges' k-points lie 0.21 Å⁻¹ apart. The least direct gap is 1.18 eV, at a point near k = (0, 0.39, 0.06). Spin–orbit coupling, which is left out, may narrow this gap. In our tests on 207 iodides, pooled over methods from PBE and r²SCAN to hybrids and G₀W₀, it took 0.2 eV off the gap in the median, and up to 0.5. Here k is in the reciprocal axes of the conventional cell."]}, "run_times": {"this_calculation": ["VASP, r²SCAN single point, 2 runs (12 atoms, 16 k-points, spin-polarised, light settings): 5.1 to 7.8 min each on 4 vCPUs (AMD EPYC).", "The learned potential PET-OMat, finite-difference Hessian to precondition DFT's relaxation, 3 runs (12 atoms): 11 to 13 s each on 4 vCPUs (AMD EPYC), summing to 35 s.", "VASP, r²SCAN relaxation, 3 runs (12 atoms): from 4.1 min (8 k-points, 7 steps) to 7.4 min (48 k-points, 3 steps) on 16 vCPUs (AMD EPYC), summing to 19 min.", "VASP, r²SCAN single point with band energies (12 atoms, 24 k-points, bands at 175 k-points): 13 min on 16 vCPUs (AMD EPYC).", "Together these used 9.3 vCPU-hours."]}}